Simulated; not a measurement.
{"formula": "LaAlO3", "space_group": "R-3c", "property": "a dopant's or impurity's charge states, levels and formation energy", "of": {"defect": "interstitial F"}, "series": ["Guests between the atoms in LaAlO3 (R-3c)", "F between the atoms in different crystals"], "results": {"r²SCAN": {"method": {"name": "r²SCAN supercell at one k-point, searched from several starting structures in PBEsol, corrected for its size, and set against HSE06's band edges, with the energies of the states that are stable or nearly so from a larger supercell of 200 atoms", "program": "VASP 6.6.1 for the supercells and the alignment of the band edges, and our DFT code for the host's permittivities, gap in HSE06 and competing phases, with our own scripts for the search, the relaxations and the size correction", "known_error": "As it's run here, against 10 measured levels of interstitials (all in Si or Ge), this method was 0.08 eV off on average, or 7% of the gap (18% at worst), where guessing mid-gap is 27% off. Any that it didn't find in the gap (2) count as at its edge. That passed our mark. The tests of the method as it's run here weren't blind: the calculation, and our rules for which values count, were refined after results on those cases had been seen, though nothing was fitted to them. Formation energies were checked only for 8 interstitial 3d metals in Si, and were 0.43 eV (16%) from measured ones on average, and mostly too low.", "formation_energies": "They are VASP's, all raised by 0.05 eV, which is our DFT code's difference from it on single points at a charge of −1, each with its own elements. That is because VASP's PAW files here are lighter."}, "values": {"host_band_gap_in_HSE06_eV": 5.32, "stable_charges": [1, -1], "transition_levels": [{"charges": "+1/-1", "above_valence_band_eV": 2.46, "below_conduction_band_eV": 2.86}], "formation_energy_with_fermi_level_at_valence_band_top_eV": {"+1": 1.88, "0": 4.79, "-1": 6.8}, "formation_energy_with_fermi_level_in_mid_gap_eV": 4.14, "growth_for_these_energies": {"favours_the_defect": "most", "chemical_potentials_from_elements_at_0_K_eV": {"F": -3.3}, "in_equilibrium_with": ["O₂ gas at 1000 K and 1 bar", "solid Al₂O₃ from the Materials Project", "solid LaF₃ from the Materials Project"]}, "capture_of_a_carrier": {"charge_before": 0, "captures": "electron", "zero_phonon_line_eV": 3.3, "relaxation_energy_eV": 1.96, "mean_phonon_energy_meV": 63, "huang_rhys_factor": 31.2, "classical_barrier_to_nonradiative_capture_eV": 0.23, "emission_peak_if_radiative_eV": 1.34, "emission_width_at_300_K_eV": 0.9}, "further_charges_may_be_stable": true}, "bader_charges": {"method": "Bader's partition of r²SCAN's density in our DFT code, on VASP's structures and spins, in units of e. They are usually much smaller than formal charges.", "by_the_cell's_charge": {"+1": {"guest": -0.89, "nearest_neighbours": [{"element": "La", "count": 2, "mean_charge": 2.16, "in_the_perfect_crystal": 2.15}, {"element": "Al", "count": 2, "mean_charge": 2.6, "in_the_perfect_crystal": 2.6}, {"element": "O", "count": 1, "mean_charge": -0.82, "in_the_perfect_crystal": -1.58}]}, "−1": {"guest": -0.82, "nearest_neighbours": [{"element": "La", "count": 2, "mean_charge": 2.15, "in_the_perfect_crystal": 2.15}, {"element": "Al", "count": 1, "mean_charge": 2.61, "in_the_perfect_crystal": 2.6}, {"element": "O", "count": 4, "mean_charge": -1.54, "in_the_perfect_crystal": -1.58}]}}}, "second_code": {"method": "Our DFT code repeated the stable states in r²SCAN as single points on VASP's structures and spins, with its own PAW files and its own energies of the elements. It then searched each for a lower electronic state, with the spin free and the atoms held. The structures, the band edges, any change in a larger supercell and any hydrogen-like estimate are taken from the first calculation, so those aren't checked.", "levels_above_valence_band": {"(+1/−1)": {"VASP_eV": 2.46, "dft_eV": 2.48, "difference_as_percent_of_the_gap": 0.4}}, "formation_energy_from_the_elements_in_mid_gap": {"VASP_eV": 0.79, "dft_eV": 0.84, "difference_as_percent": 6.6}, "search_by_charge": {"+1": "It found no state more than 0.05 eV lower.", "−1": "It found no state more than 0.05 eV lower."}}}, "HSE06": {"method": {"name": "HSE06 supercell at one k-point, with the atoms relaxed from where r²SCAN left them after a search in PBEsol, and corrected for its size, with r²SCAN's changes of energy in a larger supercell of 200 atoms", "program": "Our DFT code, after the semilocal runs in VASP 6.6.1, with our own scripts for the search, the relaxations and the size correction", "known_error": "As it's run here, against 9 measured levels of interstitials (all in Si or Ge), this method was 0.13 eV off on average, or 12% of the gap (28% at worst), where guessing mid-gap is 26% off. Any that it didn't find in the gap (2) count as at its edge. That missed our pass mark, since it lacked over a fifth of the levels. It gave no value for 1 more. The tests of the method as it's run here weren't blind: the calculation, and our rules for which values count, were refined after results on those cases had been seen, though nothing was fitted to them."}, "values": {"host_band_gap_eV": 5.48, "stable_charges": [1, -1], "transition_levels": [{"charges": "+1/-1", "above_valence_band_eV": 2.54, "below_conduction_band_eV": 2.94}], "further_charges_may_be_stable": true}}, "DD-RSH-CAM": {"method": {"name": "DD-RSH-CAM supercell at one k-point, with the atoms relaxed from where r²SCAN left them after a search in PBEsol, and corrected for its size, with r²SCAN's changes of energy in a larger supercell of 200 atoms", "program": "Our DFT code, after the semilocal runs in VASP 6.6.1, with our own scripts for the search, the relaxations and the size correction", "known_error": "As it's run here, against 9 measured levels of interstitials (all in Si or Ge), this method was 0.23 eV off on average, or 20% of the gap (54% at worst), and mostly too high, where guessing mid-gap is 26% off. Any that it didn't find in the gap (2) count as at its edge. That missed our pass mark, since it lacked over a fifth of the levels. It gave no value for 1 more. The tests of the method as it's run here weren't blind: the calculation, and our rules for which values count, were refined after results on those cases had been seen, though nothing was fitted to them."}, "values": {"host_band_gap_eV": 6.42, "stable_charges": [1, -1], "transition_levels": [{"charges": "+1/-1", "above_valence_band_eV": 3.39, "below_conduction_band_eV": 3.03}], "further_charges_may_be_stable": true}}}, "agreement": "The functionals r²SCAN, HSE06 and DD-RSH-CAM agree that this defect can turn positive (a donor level) or negative (an acceptor level), and that it is stable at a charge of +1 and −1. A level counts here however deep it is, and needn't dope the crystal. Further charges may be stable in each. The one level that can be compared is (+1/−1): r²SCAN, HSE06 and DD-RSH-CAM put it 46%, 46% and 53% of the way up their gaps, and differ by 7% of the gap. These results aren't independent: the hybrids start from r²SCAN's structures and spins, or from each other's, and try no other charge, and r²SCAN takes HSE06's band edges.", "formation_energy_from_the_elements_in_mid_gap": {"about": "The guest comes from its element at 0 K, and any atom that it replaces returns to its own, so no compound limits their chemical potentials. The Fermi level is in the middle of HSE06's gap, and each method has its own lowest charge there. The elements have r²SCAN's structures and magnetic orders in each method, but for weak moments and moves worth under 0.05 eV, and any change that r²SCAN found in a larger supercell is added in each. Unless it's noted otherwise, the r²SCAN and rev-vdW-DF2 values are VASP's, shifted by our DFT code's difference from it on single points in r²SCAN. The HSE06 value comes from the same code and supercells as its levels, with no dispersion forces. The rev-vdW-DF2 value comes from single points in VASP on r²SCAN's structures and spins, at each charge within 0.5 eV of the lowest in r²SCAN. HSE06's and rev-vdW-DF2's formation energies haven't been checked against measurements.", "r²SCAN": {"program": "VASP, shifted towards our DFT code", "charge": -1, "energy_eV": 0.84}, "HSE06": {"program": "our DFT code", "charge": -1, "energy_eV": 0.85, "by_charge_with_fermi_level_at_valence_band_top_eV": {"+1": -1.5, "−1": 3.59}}, "rev-vdW-DF2": {"program": "VASP, shifted towards our DFT code", "charge": -1, "energy_eV": 0.7}, "agreement": {"on_the_sign": "they agree", "spread_eV": 0.15, "spread_as_percent_of_the_mean_size": 19}}, "explaining_quantities": {"about": "These are for the first supercell, and the charges that came out stable, except those whose energy is only an estimate. Each functional relaxes from the last one's structure, and stops once it's predicted to gain under 8 meV more (16 in r²SCAN, after its first step), so distances may be a few hundredths of an Å off its own minimum, or still the last one's. One k-point can split bonds that should be equal, by as much as 6% for a soft centre in a narrow gap, and so a splitting of that size doesn't show a real distortion. A guest's move off its site may be false too. Orbitals are Kohn–Sham ones at the supercell's one k-point, which misses the band edges, and count from that functional's own valence-band top with no correction for the cell's charge, so they aren't transition levels. The nearest atoms needn't all be bonded.", "host_band_edges_on_r²SCAN's_structure_with_the_mean_potentials_aligned": {"r²SCAN": {"valence_band_top_eV": 0.0, "conduction_band_bottom_eV": 4.39}, "HSE06": {"valence_band_top_eV": -0.78, "conduction_band_bottom_eV": 4.54}}, "host_static_permittivity_in_r²SCAN_principal_values": [26.1, 26.1, 29.2], "r²SCAN": {"moments_and_shares": "within VASP's atomic spheres", "by_charge": {"+1": {"nearest_atoms_Å": {"Al": [1.93, 2.11], "O": [2.17, 2.44]}, "largest_move_of_a_host_atom_Å": 1.74, "the_cell's_moment_μB": 0, "highest_filled_orbital": {"eV": -0.13, "percent_on_the_guest": 0}, "lowest_empty_orbital": {"eV": 4.71, "percent_on_the_guest": 0}}, "-1": {"nearest_atoms_Å": {"Al": [2.05], "O": [2.13, 2.16, 2.42, 2.43], "La": [2.22, 2.23]}, "largest_move_of_a_host_atom_Å": 0.72, "the_cell's_moment_μB": 0, "highest_filled_orbital": {"eV": 0.55, "percent_on_the_guest": 10}, "lowest_empty_orbital": {"eV": 4.81, "percent_on_the_guest": 0}}}}, "HSE06": {"moments_and_shares": "Hirshfeld's and Voronoi's, in our DFT code", "by_charge": {"+1": {"nearest_atoms_Å": {"Al": [1.93, 2.12], "O": [2.2, 2.44]}, "largest_move_of_a_host_atom_Å": 1.76, "the_cell's_moment_μB": 0, "highest_filled_orbital": {"eV": -0.09, "percent_on_the_guest": 0}, "lowest_empty_orbital": {"eV": 5.84, "percent_on_the_guest": 1}}, "-1": {"nearest_atoms_Å": {"Al": [2.05], "O": [2.14, 2.15, 2.43, 2.43], "La": [2.22, 2.23]}, "largest_move_of_a_host_atom_Å": 0.73, "the_cell's_moment_μB": 0, "highest_filled_orbital": {"eV": 0.5, "percent_on_the_guest": 8}, "lowest_empty_orbital": {"eV": 5.95, "percent_on_the_guest": 0}}}}, "DD-RSH-CAM": {"moments_and_shares": "Hirshfeld's and Voronoi's, in our DFT code", "by_charge": {"+1": {"nearest_atoms_Å": {"Al": [1.92, 2.14], "O": [2.2, 2.43]}, "largest_move_of_a_host_atom_Å": 1.77, "the_cell's_moment_μB": 0, "highest_filled_orbital": {"eV": -0.1, "percent_on_the_guest": 0}, "lowest_empty_orbital": {"eV": 6.87, "percent_on_the_guest": 1}}, "-1": {"nearest_atoms_Å": {"Al": [2.04], "O": [2.14, 2.14, 2.43, 2.43], "La": [2.22, 2.22]}, "largest_move_of_a_host_atom_Å": 0.71, "the_cell's_moment_μB": 0, "highest_filled_orbital": {"eV": 0.48, "percent_on_the_guest": 7}, "lowest_empty_orbital": {"eV": 6.98, "percent_on_the_guest": 0}}}}}, "structure": {"host": {"relaxed_in": "r²SCAN", "relaxed_by": "our DFT code", "cell": {"a": 5.369, "c": 13.111}, "sites": [["La", "6a", 0, 0, 0.25], ["Al", "6b", 0, 0, 0], ["O", "18e", 0.47, 0, 0.25]], "starting_structure": "a measured one from the Crystallography Open Database"}, "defect_in_r²SCAN": {"supercell_vectors_Å": [[-5.369, 3.1, 8.74], [-5.369, -3.1, -8.74], [0.0, -6.199, 8.74]], "the_16_nearest_atoms_from_the_guest_by_charge_Å": {"+1": [["Al", 1.1, 0.8, -1.37], ["Al", -1.6, -0.9, 1.05], ["O", -2.13, 0.04, -0.43], ["O", 2.41, -0.08, -0.37], ["La", 1.09, 0.81, 2.07], ["O", 1.18, 2.3, -0.21], ["O", -0.31, -1.44, 2.15], ["La", 1.09, -2.39, -0.23], ["O", 0.86, -0.77, -2.4], ["O", -1.39, -2.36, -0.13], ["O", -0.4, 1.57, -2.22], ["O", -1.83, 0.74, 1.96], ["La", -1.68, 2.44, -0.21], ["La", -1.62, -0.83, -2.56], ["O", 2.33, -1.61, 1.87], ["O", -3.54, -0.12, -0.2]], "-1": [["Al", 0.01, 1.19, -1.67], ["O", -1.79, 0.73, -0.89], ["O", 1.82, 0.57, -1.0], ["La", 0.0, 1.36, 1.75], ["La", 0.03, -2.12, -0.69], ["O", 1.42, -1.25, 1.5], ["O", -1.42, -0.98, 1.71], ["Al", -2.69, -0.3, 0.44], ["O", 0.16, 2.69, -0.55], ["Al", 2.71, -0.31, 0.43], ["O", -0.13, -0.34, -2.76], ["O", -2.47, -1.92, -0.58], ["O", 2.5, 1.22, 1.56], ["Al", 0.01, -1.85, 2.61], ["O", -2.85, 1.25, 1.54], ["O", 2.88, -1.9, -0.62]]}}}, "notes": {"on all the methods": ["Charges from +1 to −1 were calculated, in a supercell of 80 atoms whose images lie 10.7 Å apart. There, at one mean-value k-point, away from Γ, VASP relaxed 46 defect structures with PBEsol, and then, with r²SCAN, the best at each charge that the defect held. A relaxation stops, often at its first step in the second functional, once it is predicted to gain under 4 meV more in the first or 8 meV in the second (16 after its first step), and that gain is counted. One that runs out of steps may have up to 50 meV left. The size correction (after Kumagai and Oba) uses a static permittivity of 26 to 29 by axis. Of the structures in PBEsol, 28 began from random places, at charges of +1, 0 and −1, and one of these came to no usable end. Where PBEsol left other forms near the best there, the lowest few were relaxed in r²SCAN too. Last, five in PBEsol began from the best structure of a nearby charge. That stage found no clearly lower state that is counted. Since the first supercell's size can decide between close structures, two more of them, at a charge of +1, were relaxed in r²SCAN in a larger one too. No clearly lower state came of that.", "Much of the conduction-band bottom lies on La, whose 4f levels r²SCAN misplaces, so the defect's levels are less sure than usual.", "The search didn't go past a charge of +1, at which two O are bonded to each other. Such a state can often take a further hole, so a higher charge may be stable.", "Only its likeliest places and some random ones were calculated, so a lower one may have been missed.", "A guest that takes a host atom's site, and leaves that atom between the others, can count as this defect too, but the search often misses such forms. The values aren't compared with those of the two as separate defects, which may cost less.", "At a charge of +1 it has in effect taken one O's site in the first supercell, so the atom without a site is the host's.", "Only the nearest neighbours are listed, so longer bonds may be left out.", "Every value leaves out spin–orbit coupling, which in r²SCAN hardly changes the host's gap.", "The host was relaxed with its symmetry kept. On a coarser k-mesh that both codes took, VASP's gap with the supercell's PAW files differs from our DFT code's in HSE06 by +0.005 eV (+0.1%), and in DD-RSH-CAM by +0.012 eV (+0.2%).", "DD-RSH-CAM's share of exact exchange comes from the electronic permittivity in r²SCAN, and wasn't made self-consistent. Fitted to the screening in the random-phase approximation on r²SCAN's bands, its inverse range is 1.53 Å⁻¹.", "The search can still miss a lower structure. In 91 settled defects of a random sample, twelve further random starting structures at each charge that they held lowered the least energy at some Fermi level by over 0.1 eV in 11, in r²SCAN's first supercell. The median of those falls was 0.4 eV (17% of the gap), and the largest 1.9 eV. Counting unstable charges too, 27 of 424 states fell by over 0.1 eV. This record's values include no such further random structures.", "To scale any error here, 0.1 eV is 1.9% of this crystal's gap in HSE06. The tests and other runs of ours that the methods' notes cite mostly used earlier builds of the programs."], "on r²SCAN": ["Aligned by the mean electrostatic potential, HSE06's valence-band top lies 0.78 eV below r²SCAN's, and its conduction-band bottom 0.14 eV above r²SCAN's, whose gap is 4.39 eV with the supercell's settings. Unless it is said below, a deep level stays put while those edges move, so its depth changes by that edge's shift.", "With r²SCAN, VASP also relaxed the states that are stable or nearly so in a larger supercell, of 200 atoms whose images lie 14.2 Å apart, and corrected them likewise. That changed their energies by −0.08 eV at +1, −0.17 eV at 0 and −0.28 eV at −1. The results include those changes, while the structures and the relaxation that follows a capture are the first cell's. Any other charge takes the change of the nearest one that was repeated. Counting from the valence-band top, the first cell alone gave (+1/−1) at 2.56 eV. A still larger cell might move (+1/−1) and the formation energy by up to as much again, either way.", "The level (+1/−1) takes more than one electron at once (negative U), and there the charge 0 lies 0.44 eV higher.", "At a charge of −1, it has 1 Al at 2.05 Å, 4 O at 2.13 to 2.43 Å and 2 La at 2.23 Å, and one O atom has moved 0.7 Å away from it. At a charge of +1, it has 2 Al at 1.93 to 2.11 Å, 1 O at 2.17 Å and 2 La at 2.48 to 2.63 Å, and one O atom has moved 1.7 Å away from it, and two O have formed a bond of 1.44 Å.", "From its element at 0 K, whatever else that would form, it costs 3.30 eV less.", "At a charge of 0 the defect can capture an electron from the conduction-band bottom, which frees 3.30 eV. The atoms then move, by 5.1 amu^½ Å in mass-weighted distance, and give 1.96 eV to phonons, so the emission peaks at 1.34 eV. Of that relaxation, 0.29 eV is the correction for the cell's size, mostly for the ions' polarisation beyond it. The motion and its forces are only those within the cell. By the forces that set off that motion, the phonons' mean energy is 63 meV, and so the Huang–Rhys factor is 31. That makes the band 0.83 eV wide at half its height in the cold, and 0.90 eV at 300 K. The two states' parabolas cross 0.23 eV up, which is the classical barrier to capture without light. Any error in HSE06's gap passes into these energies. This capture is at the level (0/−1), 2.02 eV above the valence-band top and 3.30 eV below the conduction-band bottom. That isn't among the levels above, since the state at a charge of 0 misses being stable by 0.44 eV where it comes nearest. In that state, with one unpaired electron and 84% of the atoms' spin on two O, it has 1 Al at 1.87 Å, 2 O at 2.06 to 2.26 Å and 2 La at 2.30 to 2.35 Å, and one O atom has moved 1.0 Å away from it. Stiff modes rule the phonons' mean energy, so the Huang–Rhys factor is a lower bound. In our tests of an earlier version of this method in GaN, emission peaks were 0.15 to 0.9 eV too low, or 4 to 26% of its gap.", "F₂ and O₂ are taken as no richer than at 1000 K and 1 bar, and all else is at 0 K.", "HSE06 often makes so wide a gap too narrow, by a few tenths of an eV or, in the widest, by over 2 eV, so levels may lie further from one edge or both than is given, and one just inside the true gap may be missed. The edges' error also passes into the formation energies of charged states, and of those with a shallow or localised carrier.", "The chemical potentials rest on energies at 0 K in r²SCAN, by our DFT code, of the elements, the host and any competing phases, each relaxed within its symmetry and searched for lower magnetic states in small cells. Those phases were picked from lists of known and predicted crystals by earlier calculations and learned potentials' estimates, so one may have been missed. Unmeasured cells that seem to be only the host with a little of the guest weren't counted.", "Between the charges +1 and −1 this F's Bader charge changes by only 0.07 e, so the carriers that make that difference probably lie mostly on the host's atoms."], "on HSE06": ["Our DFT code then relaxed the perfect cell and three of the defect's structures in HSE06, on the same lattice. The perfect cell's atoms moved by up to 0.03 Å, which gained 0.03 eV, and the defect's structures were given the same moves beforehand. The valence-band top and the gap of 5.48 eV are HSE06's by our DFT code for the crystal's own cell, whose atoms were relaxed likewise, but on a k-mesh and with its symmetry kept. That widened the gap by 0.16 eV.", "At each structure's end our DFT code searched for a lower electronic state, with the net spin free. The atoms were held in that search, so it can miss a state that is lower only once they have moved. For the states that count it found none more than 0.03 eV lower.", "With r²SCAN, VASP also relaxed the states that are stable or nearly so in a larger supercell, of 200 atoms whose images lie 14.2 Å apart, and corrected them likewise. That changed their energies by −0.08 eV at +1, −0.17 eV at 0 and −0.28 eV at −1. HSE06 wasn't run in that cell, and its energies at those charges are given the same changes. A still larger cell might move a level by up to as much again, either way. Any other charge takes the change of the nearest one that was repeated.", "As the Fermi level rises through the gap, the defect's charge goes from +1 to −1. (+1/−1) lies 2.54 eV above the valence-band top and 2.94 eV below the conduction-band bottom. It takes more than one electron at once (negative U), and there the charge 0 lies 0.63 eV higher.", "Counting from the valence-band top, the study from r²SCAN's energies, in HSE06's gap of 5.32 eV on r²SCAN's structure, has (+1/−1) at 2.46 eV.", "At a charge of −1, it has 1 Al at 2.05 Å, 4 O at 2.14 to 2.43 Å and 2 La at 2.23 Å, and one O atom has moved 0.7 Å away from it. At a charge of +1, it has 2 Al at 1.93 to 2.12 Å, 1 O at 2.20 Å and 2 La at 2.48 to 2.66 Å, and one O atom has moved 1.8 Å away from it, and two O have formed a bond of 1.40 Å.", "The defect's own relaxation in HSE06 gained 0.05 eV at +1, 0.02 eV at 0 and 0.02 eV at −1.", "HSE06 often makes so wide a gap too narrow, by a few tenths of an eV or, in the widest, by over 2 eV, so levels may lie further from one edge or both than is given, and one just inside the true gap may be missed."], "on DD-RSH-CAM": ["Our DFT code then relaxed the perfect cell and three of the defect's structures in DD-RSH-CAM, on the same lattice. The perfect cell's atoms moved by up to 0.02 Å, which gained 0.02 eV, and the defect's structures were given the same moves beforehand. The valence-band top and the gap of 6.42 eV are DD-RSH-CAM's by our DFT code for the crystal's own cell, whose atoms were relaxed likewise, but on a k-mesh and with its symmetry kept. That widened the gap by 0.10 eV. DD-RSH-CAM's share of exact exchange falls from 100% at short range to 23% at long range, which is the inverse of the crystal's electronic permittivity, and is half way between at 0.3 Å.", "At each structure's end our DFT code searched for a lower electronic state, with the net spin free. The atoms were held in that search, so it can miss a state that is lower only once they have moved. For the states that count it found none more than 0.03 eV lower.", "With r²SCAN, VASP also relaxed the states that are stable or nearly so in a larger supercell, of 200 atoms whose images lie 14.2 Å apart, and corrected them likewise. That changed their energies by −0.08 eV at +1, −0.17 eV at 0 and −0.28 eV at −1. DD-RSH-CAM wasn't run in that cell, and its energies at those charges are given the same changes. A still larger cell might move a level by up to as much again, either way. Any other charge takes the change of the nearest one that was repeated.", "As the Fermi level rises through the gap, the defect's charge goes from +1 to −1. (+1/−1) lies 3.39 eV above the valence-band top and 3.03 eV below the conduction-band bottom. It takes more than one electron at once (negative U), and there the charge 0 lies 0.55 eV higher.", "Counting from the valence-band top, the study from r²SCAN's energies, in HSE06's gap of 5.3 eV, has (+1/−1) at 2.46 eV. That puts (+1/−1) 2.86 eV below HSE06's conduction-band bottom.", "At a charge of −1, it has 1 Al at 2.04 Å, 4 O at 2.14 to 2.43 Å and 2 La at 2.22 Å, and one O atom has moved 0.7 Å away from it. At a charge of +1, it has 2 Al at 1.92 to 2.14 Å, 1 O at 2.20 Å and 2 La at 2.48 to 2.66 Å, and one O atom has moved 1.8 Å away from it, and two O have formed a bond of 1.39 Å.", "The defect's own relaxation in DD-RSH-CAM gained 0.07 eV at +1, 0.05 eV at 0 and 0.02 eV at −1.", "In our tests on oxides of Zn, Cd or main-group metals, DD-RSH-CAM's gap was usually wider than the measured one, in nine of them by 0.7 eV on average. So this gap may be too wide, and levels may lie nearer one edge or both than is given."]}, "run_times": ["HSE06 single point, with a search for lower states, in our DFT code (80 atoms): 320 s on 8 vCPUs (AMD EPYC).", "HSE06 relaxation, with a search for lower states, in our DFT code, 4 runs (80 to 81 atoms): 536 to 3,414 s each on 8 vCPUs (AMD EPYC, Intel Xeon).", "HSE06 band edges of the host in our DFT code (10 atoms): 9 s on 16 vCPUs (AMD EPYC).", "HSE06 relaxation of the host's own cell in our DFT code (10 atoms): 35 s on 8 vCPUs (Intel Xeon).", "HSE06 band edges of the host in our DFT code (10 atoms): 36 s on 8 vCPUs (Intel Xeon).", "DD-RSH-CAM single point, with a search for lower states, in our DFT code (80 atoms): 843 s on 8 vCPUs (Intel Xeon).", "DD-RSH-CAM relaxation, with a search for lower states, in our DFT code, 4 runs (80 to 81 atoms): 871 to 3,414 s each on 8 vCPUs (AMD EPYC, Intel Xeon).", "DD-RSH-CAM band edges of the host in our DFT code (10 atoms): 19 s on 16 vCPUs (AMD EPYC).", "DD-RSH-CAM relaxation of the host's own cell in our DFT code (10 atoms): 54 s on 8 vCPUs (Intel Xeon).", "DD-RSH-CAM band edges of the host in our DFT code (10 atoms): 38 s on 8 vCPUs (AMD EPYC).", "HSE06 single point of a reference in our DFT code (2 atoms): 5 s on 8 vCPUs (AMD EPYC).", "r²SCAN single point, with a search for lower states, in our DFT code, 3 runs (80 to 81 atoms): 86 to 149 s each on 8 vCPUs (Intel Xeon).", "r²SCAN single point of a reference in our DFT code (2 atoms): 5 s on 8 vCPUs (AMD EPYC)."]}